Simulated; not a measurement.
{"formula": "V4O7", "space_group": "P-1", "property": "electric field gradients and quadrupole couplings", "method": {"name": "r²SCAN+U (U = 1 eV on V)", "program": "dft", "known_error": "In our tests on 74 crystals, none a known magnet or with a U, 83 quadrupole couplings lay typically 10% from the measured ones, but small ones can be far off, and in four salts with nearly degenerate d orbitals Fe's Mössbauer splittings were mostly 1.6 to 3 times too large."}, "notes": ["The gradients are for atoms at rest. Vzz is the tensor's principal value of largest size. A coupling is the size of eQVzz/h, for the isotope's tabulated quadrupole moment Q (Stone, IAEA, INDC(NDS)-0833, 2021). A site's number counts its element's sites in the structure's order.", "The gradients are those of the magnetic state, whose order, uneven filling of the orbitals or slight distortion can give a site a gradient or an asymmetry that the structure's symmetry forbids. Where it makes a site's atoms differ, the largest is given. An NQR line leaves out the hyperfine field of that order, which would split it.", "The remaining notes are on the crystal's structure and ground state.", "In our tests on oxides, the gap in r²SCAN with a U missed measured ones by 0.5 eV on average, and was about as often too wide as too narrow.", "r²SCAN+U can choose the wrong magnetic order, or give one to a crystal that really has none."], "caution": "Some of these results are doubtful; see the notes after them.", "structure": {"cell": {"a": 5.553, "b": 6.854, "c": 6.966, "alpha": 63.31, "beta": 71.54, "gamma": 76.48}, "sites": [["V", "2i", 0.193, 0.0972, 0.2565], ["V", "2i", 0.1868, 0.102, 0.7542], ["V", "2i", 0.2754, 0.6319, 0.5925], ["V", "2i", 0.2776, 0.6259, 0.0893], ["O", "2i", 0.03, 0.1689, 0.0155], ["O", "2i", 0.0852, 0.4001, 0.2513], ["O", "2i", 0.1656, 0.7726, 0.302], ["O", "2i", 0.2008, 0.944, 0.5727], ["O", "2i", 0.3576, 0.3294, 0.5929], ["O", "2i", 0.4041, 0.525, 0.8496], ["O", "2i", 0.4528, 0.8902, 0.8708]], "relaxed_in": "r²SCAN+U (U = 1 eV on V)", "starting_structure": "a measured one from the Crystallography Open Database"}, "values": {"sites": {"V1": {"Vzz_1e21_V_per_m2": -5.9, "asymmetry": 0.23, "Vzz_axis": "at 69° to its shortest bond (to O)", "isotope": "51V", "quadrupole_coupling_size_MHz": 7.41, "highest_NQR_line_MHz": 1.58}, "V2": {"Vzz_1e21_V_per_m2": 5.93, "asymmetry": 0.32, "Vzz_axis": "towards a neighbouring O", "isotope": "51V", "quadrupole_coupling_size_MHz": 7.45, "highest_NQR_line_MHz": 1.58}, "V3": {"Vzz_1e21_V_per_m2": 6.08, "asymmetry": 0.98, "isotope": "51V", "quadrupole_coupling_size_MHz": 7.64, "highest_NQR_line_MHz": 1.47}, "V4": {"Vzz_1e21_V_per_m2": 4.61, "asymmetry": 0.14, "Vzz_axis": "towards a neighbouring O", "isotope": "51V", "quadrupole_coupling_size_MHz": 5.8, "highest_NQR_line_MHz": 1.24}, "O1": {"Vzz_1e21_V_per_m2": -2.34, "asymmetry": 0.98, "isotope": "17O", "quadrupole_coupling_size_MHz": 1.45, "highest_NQR_line_MHz": 0.384}, "O2": {"Vzz_1e21_V_per_m2": -1.74, "asymmetry": 0.56, "isotope": "17O", "quadrupole_coupling_size_MHz": 1.08, "highest_NQR_line_MHz": 0.306}, "O3": {"Vzz_1e21_V_per_m2": -3.07, "asymmetry": 0.2, "isotope": "17O", "quadrupole_coupling_size_MHz": 1.9, "highest_NQR_line_MHz": 0.566}, "O4": {"Vzz_1e21_V_per_m2": 3.28, "asymmetry": 0.88, "isotope": "17O", "quadrupole_coupling_size_MHz": 2.03, "highest_NQR_line_MHz": 0.549}, "O5": {"Vzz_1e21_V_per_m2": -1.74, "asymmetry": 0.09, "isotope": "17O", "quadrupole_coupling_size_MHz": 1.08, "highest_NQR_line_MHz": 0.322}, "O6": {"Vzz_1e21_V_per_m2": -1.99, "asymmetry": 0.59, "isotope": "17O", "quadrupole_coupling_size_MHz": 1.23, "highest_NQR_line_MHz": 0.349}, "O7": {"Vzz_1e21_V_per_m2": -3.35, "asymmetry": 0.61, "isotope": "17O", "quadrupole_coupling_size_MHz": 2.07, "highest_NQR_line_MHz": 0.585}}}, "ground_state": {"method": "r²SCAN+U", "program": "dft", "energy_above_hull_meV_per_atom": 0, "magnetic_order": "ferromagnetic"}, "notes_on_the_results": {"notes": ["By Löwdin's projections, V1's d orbitals hold 3.27 electrons, and dxy + dx²−y² − (dxz + dyz)/2 − dz² is −0.48, with z along the axis of Vzz; V2's d orbitals hold 3.19 electrons, and dxy + dx²−y² − (dxz + dyz)/2 − dz² is +0.49, with z along the axis of Vzz; V3's d orbitals hold 3.24 electrons, and dxy + dx²−y² − (dxz + dyz)/2 − dz² is +0.35, with z along the axis of Vzz. These counts move charge from anions to cations, so they compare only between sites with like neighbours, and to about 0.03 electron. A positive imbalance makes Vzz more positive, but uneven p orbitals, which aren't counted, often outweigh it.", "Where the asymmetry is near 1, Vzz's sign and axis say little.", "The remaining notes are on the crystal's structure and ground state.", "Learned potentials relaxed some other structures of this formula and put them higher, and DFT didn't calculate them, so one may still be lower.", "The electrons with a U may settle in several states, and this is the lowest that a search found in this cell."]}, "run_times": {"this_property": ["r²SCAN+U single point with electric field gradients (22 atoms, 288 k-points, spin-polarised): 53 s on 16 vCPUs (AMD EPYC).", "r²SCAN+U single point (22 atoms, 288 k-points, spin-polarised): 58 s on 16 vCPUs (AMD EPYC).", "Together these used 30 vCPU-minutes."]}}